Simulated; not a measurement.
{"formula": "Li3B5O8(OH)2", "space_group": "P4_12_12", "property": "spin–orbit splittings at the band edges", "method": {"name": "r²SCAN with spin–orbit coupling", "program": "dft", "known_error": "In our tests on 11 semiconductors with no atom heavier than tellurium, r²SCAN's split-off energies were typically 5% under the measured ones (in Carrier and Wei, arXiv:cond-mat/0403409), while its gaps are usually too narrow, and its spin splittings have had only one test against measurement (Sakano et al., arXiv:1205.3005)."}, "notes": ["The bands, and so the gap, were made self-consistent with spin–orbit coupling, with no atom moved.", "Coordinates of k are in the reciprocal axes of the conventional cell.", "The remaining notes are on the crystal's structure and ground state.", "The gap in r²SCAN is typically 20 to 30% too narrow, by our tests."], "structure": {"cell": {"a": 6.823, "c": 14.522}, "sites": [["Li", "4a", 0.195, 0.195, 0], ["Li", "8b", 0.1359, 0.8492, 0.843], ["H", "8b", 0.0085, 0.4057, 0.2353], ["B", "4a", 0.9378, 0.9378, 0], ["B", "8b", 0.0069, 0.7468, 0.1434], ["B", "8b", 0.24, 0.2512, 0.7725], ["O", "8b", 0.0387, 0.2665, 0.2382], ["O", "8b", 0.05, 0.3083, 0.7295], ["O", "8b", 0.0951, 0.8547, 0.5197], ["O", "8b", 0.1266, 0.1759, 0.5822], ["O", "8b", 0.1983, 0.7217, 0.1207]], "relaxed_in": "r²SCAN", "starting_structure": "a measured one from the Crystallography Open Database"}, "values": {"r²SCAN_gap_without_the_coupling_eV": 6.61, "r²SCAN_gap_with_the_coupling_eV": 6.61, "valence_top_at": "near k = (0.42, 0.42, 0)", "conduction_bottom_at": "Γ", "valence_spin_splitting_meV": 1, "conduction_spin_splitting_meV": 0, "conduction_spin_splitting_coefficient_α_eV_Å": "under 0.05"}, "ground_state": {"method": "r²SCAN", "program": "dft", "energy_above_hull_meV_per_atom": 0, "magnetic_order": "none"}, "notes_on_the_results": {"notes": ["Without the coupling, neither edge is a threefold level that lies clear of the other bands, so no split-off energy is given.", "Spins at the valence edge: the band's two branches lie 1.2 meV apart. The edge lies 0.108 Å⁻¹ from M, where time reversal makes them meet, and 4.5 meV higher than the band there. That is more than the splitting, so the edge has been moved by something else, and no linear coefficient describes it.", "Spins at the conduction edge: the band's two branches lie within 1 meV of each other. Near Γ they have no splitting that is linear in k, or one with a coefficient under 0.05 eV Å."]}, "run_times": {"this_property": ["r²SCAN+SOC single point with band energies (80 atoms, 16 k-points, with a search for the band edges over many further k-points): 3.8 min on 16 vCPUs (AMD EPYC)."]}}